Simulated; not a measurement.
{"material": "amorphous SiO₂/largely crystalline HfO₂ with an oxide layer of 75% Mo and 25% Pb", "family": "dipole layers between amorphous silica and largely crystalline hafnia", "design": {"dopant": "Mo", "codopant": "Pb", "share": 25}, "added_cations_1e14_per_cm2": {"Mo": 5.44, "Pb": 1.81}, "method": "Learned potentials made this structure. NEP89 quenched the two films, and PET-MAD relaxed them, and then, with every mass set to 25 u, melted the middle of the stack at 5000 K, held it at 3200 K for 4.5 ps, cooled it to 1400 K in 9 ps and then to 100 K, and relaxed it. r²SCAN at 500 eV (PAW, Γ point, dipole correction) then relaxed it for up to 12 steps, towards 0.12 eV/Å. Atoms tagged 0 stayed where the potentials put them, and those tagged 2 moved as one body. The undoped stacks' and crystalline oxides' values were calculated beforehand in the DFT code, with the same PAW files. A threshold shift is the vacuum step of a blank, which is the same stack with a layer of HfO₂, less this stack's.", "check_against_measurements": "This method missed its check: for six elements, differences between mean shifts were 0.32 V off, where 0.25 was allowed and predicting no change gives 0.44. That supports a large change's direction, and not its size. The other quantities are unchecked. No measured shift was compared for Mo. No measured shift was compared for Pb.", "limits": "There is no silicon channel, gate metal or fixed charge, and the layer was put at the interface by hand. The potentials have no explicit long-range electrostatics. PET-MAD's energies favour large dipoles more than r²SCAN's do, so it probably exaggerates differences between layers. The slab's free faces can set its gap. The melt's height is fixed by an assumed volume for each oxide, which the added thickness mostly repeats.", "note": "This is one small glass. Its step scatters from glass to glass by 0.6 to 1.2 V, depending on the layer, so only the mean of many is a prediction. A state's shares are as the DFT code divides it among the atoms, and another division would give other shares.", "zero_of_the_shifts": "The blank only adds HfO₂ to HfO₂, which should shift nothing, yet its vacuum step lies 0.26 ± 0.05 V from that of the stack with no layer, for an unknown cause. So the zero of these shifts is unsure by about that much, and those from the blank were mostly more negative than the measured ones.", "threshold_shift_of_all_cells_V": {"mean": -0.467, "standard_error": 0.072, "cells": 124, "mean_from_the_stack_with_no_layer": -0.209}, "r2SCAN": {"vacuum_step_hafnia_less_silica_eV": -1.22, "slab_gap_eV": 2.44, "highest_filled_state_shares": {"Si": 0.03, "O": 0.81, "Hf": 0.01, "Mo": 0.02, "Pb": 0.13}, "lowest_empty_state_shares": {"Si": 0.0, "O": 0.36, "Hf": 0.05, "Mo": 0.59, "Pb": 0.0}, "threshold_shift_V": -0.396, "largest_force_left_eV_per_angstrom": 0.101, "dopants": {"Mo": {"effective_coordination_number": 3.93, "oxygen_bond_angstrom": 1.788, "share_of_its_oxygens_on_Si": 0.08, "share_of_its_oxygens_on_Hf": 0.42}, "Pb": {"effective_coordination_number": 3.12, "oxygen_bond_angstrom": 2.357, "share_of_its_oxygens_on_Si": 0.29, "share_of_its_oxygens_on_Hf": 0.29}}, "Si_O_Si_bridges": 45, "oxygens_on_one_Si": 5, "O_O_bonds": 0}, "structure_from_the_learned_potentials": {"cell_angstrom": [10.5, 10.5, 30.0], "elements": "Si O Si O O O O O O Si O O O O Si Si O Si O Si O O O O Si O Si Si O O Si O O Si Si Si O O O Si O Si O O O Si Si Si Si O O O O O O O O O O O Si Si O O Si O O Si O O O O Hf O O O O O O O O O O O Hf Hf Hf O Hf O O O O O Hf Hf O O Hf O Hf O O O Hf O O O O Hf Hf O O Hf O O O O Hf Hf O O Hf Hf O O Hf O O Hf O O O Hf Hf O O O Hf O Hf O Hf O O O O O O Mo O O O Mo O O O Mo Mo O O O O Pb Pb O Mo O O O Mo O", "tags": "1110101011001010111000011000011000001001101011011110011011100010000111001111212221121112122211122121222212112221222121112112111221111221122122221111111111111111111111111111", "positions_angstrom": [[4.871, 10.276, 12.362], [10.366, 1.128, 10.102], [2.494, 8.715, 12.798], [9.895, 1.526, 5.942], [6.62, 3.958, 12.55], [2.95, 8.216, 5.22], [4.066, 8.851, 12.326], [3.954, 6.67, 8.645], [8.514, 2.214, 11.717], [9.779, 1.141, 11.616], [7.539, 0.433, 5.174], [5.524, 9.154, 5.145], [1.581, 4.633, 14.934], [8.316, 4.594, 7.586], [7.731, 9.615, 11.236], [4.426, 3.384, 8.468], [0.609, 4.909, 17.494], [7.163, 4.809, 8.664], [2.902, 2.313, 12.48], [0.412, 2.685, 6.485], [1.203, 8.597, 7.132], [1.874, 0.763, 8.11], [1.94, 2.366, 6.069], [7.073, 6.353, 9.082], [6.486, 7.22, 10.323], [10.326, 4.081, 5.92], [7.068, 9.426, 5.616], [8.041, 10.284, 8.215], [0.317, 2.795, 8.114], [5.468, 8.366, 9.772], [1.844, 1.27, 13.181], [9.375, 7.399, 7.166], [2.1, 6.208, 6.715], [9.219, 7.242, 5.548], [4.06, 9.236, 5.875], [2.875, 1.327, 6.92], [2.152, 2.272, 10.099], [3.12, 4.274, 8.14], [8.546, 5.795, 5.223], [7.516, 3.382, 11.438], [6.469, 10.07, 12.104], [1.636, 7.568, 5.942], [7.712, 8.008, 11.039], [5.764, 4.244, 8.115], [7.613, 3.923, 9.972], [3.505, 2.083, 10.972], [8.265, 1.59, 6.051], [4.13, 8.242, 8.872], [1.547, 7.702, 10.109], [4.526, 3.058, 10.097], [7.636, 10.282, 9.75], [0.289, 7.352, 5.015], [3.415, 0.221, 5.876], [6.237, 7.208, 13.807], [2.755, 8.692, 9.591], [9.588, 9.929, 7.879], [5.8, 6.164, 11.332], [4.33, 0.694, 11.091], [9.097, 10.204, 11.898], [7.849, 1.303, 7.63], [10.303, 8.498, 7.929], [2.657, 5.803, 8.189], [1.643, 6.2, 9.415], [7.112, 9.356, 7.248], [8.732, 4.411, 6.042], [4.313, 8.902, 7.426], [8.168, 8.371, 5.014], [1.016, 1.718, 9.12], [1.936, 10.257, 12.622], [0.119, 8.22, 9.502], [4.19, 2.051, 7.566], [7.878, 3.098, 5.549], [4.088, 9.624, 18.896], [2.536, 0.464, 19.419], [4.263, 5.952, 21.253], [9.356, 8.771, 19.273], [0.732, 4.236, 24.985], [7.743, 10.486, 17.799], [4.233, 4.237, 24.985], [0.733, 9.486, 24.986], [9.485, 1.827, 22.976], [4.247, 0.8, 21.445], [9.393, 6.01, 19.42], [7.733, 9.484, 24.985], [0.723, 9.874, 19.564], [4.389, 4.835, 19.427], [6.093, 7.478, 20.948], [4.234, 9.485, 24.985], [2.474, 7.236, 20.73], [5.984, 9.802, 23.166], [5.982, 1.829, 22.976], [9.484, 9.802, 23.165], [7.765, 8.553, 21.254], [6.096, 6.082, 19.468], [0.528, 4.772, 19.558], [2.482, 8.335, 24.556], [4.23, 7.045, 24.923], [2.004, 1.319, 14.798], [9.484, 3.085, 24.558], [7.721, 3.13, 21.151], [4.234, 5.67, 23.455], [7.735, 4.236, 24.986], [7.736, 7.044, 24.926], [4.235, 1.795, 24.932], [6.045, 6.973, 17.597], [2.483, 4.554, 23.167], [4.684, 5.489, 17.485], [9.555, 0.664, 19.434], [9.484, 4.549, 23.163], [5.984, 3.085, 24.559], [9.484, 8.334, 24.557], [2.263, 8.471, 19.036], [0.733, 7.043, 24.93], [4.235, 0.423, 23.46], [2.478, 7.081, 22.972], [4.697, 0.508, 13.772], [0.734, 1.794, 24.931], [0.723, 0.62, 21.317], [7.745, 4.594, 19.715], [9.431, 7.386, 20.896], [2.485, 1.832, 22.977], [0.734, 8.428, 21.022], [9.495, 2.086, 20.81], [2.483, 3.087, 24.56], [4.301, 8.442, 20.582], [0.706, 5.931, 21.288], [2.51, 1.811, 20.911], [5.985, 4.553, 23.167], [5.984, 7.078, 22.974], [5.879, 1.924, 20.727], [5.714, 0.386, 19.364], [0.897, 3.131, 20.724], [7.654, 0.667, 21.015], [7.735, 0.42, 23.458], [0.733, 5.672, 23.456], [7.642, 2.675, 15.716], [7.729, 5.942, 21.352], [7.734, 1.794, 24.928], [0.735, 0.422, 23.459], [3.882, 3.147, 20.431], [7.736, 5.669, 23.456], [9.487, 7.078, 22.974], [5.983, 8.335, 24.555], [2.485, 9.806, 23.168], [9.395, 3.476, 19.288], [3.555, 0.225, 16.94], [2.454, 5.639, 19.398], [2.171, 2.552, 17.567], [1.653, 7.777, 11.716], [7.837, 9.965, 19.394], [3.967, 5.75, 13.423], [6.639, 8.434, 19.047], [2.313, 8.222, 14.291], [6.495, 3.789, 16.306], [0.015, 7.554, 16.351], [0.006, 2.544, 15.983], [7.369, 4.879, 17.541], [2.001, 1.113, 16.659], [5.639, 5.75, 13.192], [6.028, 3.476, 19.355], [0.831, 0.02, 17.395], [0.318, 1.684, 12.717], [7.547, 7.508, 16.336], [5.677, 0.481, 15.721], [2.541, 7.084, 16.11], [5.163, 2.693, 16.643], [9.096, 7.118, 15.46], [9.154, 7.929, 13.988], [9.264, 5.252, 15.168], [6.087, 4.843, 14.902], [0.216, 4.244, 15.891], [4.612, 8.336, 17.392]]}, "structure_after_r2SCAN": {"cell_angstrom": [10.5, 10.5, 30.0], "elements": "Si O Si O O O O O O Si O O O O Si Si O Si O Si O O O O Si O Si Si O O Si O O Si Si Si O O O Si O Si O O O Si Si Si Si O O O O O O O O O O O Si Si O O Si O O Si O O O O Hf O O O O O O O O O O O Hf Hf Hf O Hf O O O O O Hf Hf O O Hf O Hf O O O Hf O O O O Hf Hf O O Hf O O O O Hf Hf O O Hf Hf O O Hf O O Hf O O O Hf Hf O O O Hf O Hf O Hf O O O O O O Mo O O O Mo O O O Mo Mo O O O O Pb Pb O Mo O O O Mo O", "tags": "1110101011001010111000011000011000001001101011011110011011100010000111001111212221121112122211122121222212112221222121112112111221111221122122221111111111111111111111111111", "positions_angstrom": [[4.805, 10.203, 12.213], [10.366, 1.097, 10.09], [2.473, 8.655, 12.743], [9.895, 1.526, 5.942], [6.561, 3.965, 12.461], [2.95, 8.216, 5.22], [4.01, 8.78, 12.166], [3.954, 6.67, 8.645], [8.556, 2.272, 11.688], [9.77, 1.145, 11.601], [7.539, 0.433, 5.174], [5.524, 9.154, 5.145], [1.315, 3.969, 14.367], [8.316, 4.594, 7.586], [7.717, 9.615, 11.211], [4.426, 3.384, 8.468], [0.404, 4.488, 16.953], [7.159, 4.836, 8.644], [2.917, 2.235, 12.454], [0.412, 2.685, 6.485], [1.203, 8.597, 7.132], [1.874, 0.763, 8.11], [1.94, 2.366, 6.069], [7.055, 6.4, 8.98], [6.494, 7.251, 10.239], [10.326, 4.081, 5.92], [7.068, 9.426, 5.616], [8.041, 10.284, 8.215], [0.317, 2.795, 8.114], [5.457, 8.402, 9.741], [1.848, 1.201, 13.148], [9.375, 7.399, 7.166], [2.1, 6.208, 6.715], [9.219, 7.242, 5.548], [4.06, 9.236, 5.875], [2.875, 1.327, 6.92], [2.13, 2.294, 10.086], [3.12, 4.274, 8.14], [8.546, 5.795, 5.223], [7.525, 3.409, 11.404], [6.417, 10.007, 12.058], [1.636, 7.568, 5.942], [7.734, 8.02, 10.945], [5.764, 4.244, 8.115], [7.644, 4.003, 9.965], [3.486, 2.052, 10.931], [8.265, 1.59, 6.051], [4.108, 8.245, 8.867], [1.516, 7.676, 10.092], [4.513, 3.049, 10.092], [7.624, 10.317, 9.744], [0.289, 7.352, 5.015], [3.415, 0.221, 5.876], [5.609, 7.061, 13.834], [2.719, 8.671, 9.573], [9.588, 9.929, 7.879], [5.818, 6.187, 11.234], [4.281, 0.638, 10.953], [9.05, 10.23, 11.905], [7.849, 1.303, 7.63], [10.303, 8.498, 7.929], [2.657, 5.803, 8.189], [1.624, 6.184, 9.395], [7.112, 9.356, 7.248], [8.732, 4.411, 6.042], [4.313, 8.902, 7.426], [8.168, 8.371, 5.014], [1.004, 1.712, 9.114], [1.903, 10.193, 12.573], [0.093, 8.204, 9.496], [4.19, 2.051, 7.566], [7.878, 3.098, 5.549], [3.946, 9.048, 18.503], [2.333, -0.138, 18.891], [4.093, 5.304, 20.76], [9.182, 8.13, 18.789], [0.555, 3.58, 24.471], [7.62, 9.878, 17.338], [4.056, 3.581, 24.471], [0.556, 8.83, 24.471], [9.308, 1.171, 22.462], [4.051, 0.117, 20.9], [9.233, 5.363, 18.912], [7.556, 8.829, 24.47], [0.524, 9.226, 19.082], [4.22, 4.199, 18.966], [5.932, 6.841, 20.458], [4.057, 8.829, 24.471], [2.291, 6.583, 20.234], [5.807, 9.147, 22.651], [5.805, 1.174, 22.462], [9.307, 9.146, 22.65], [7.604, 7.912, 20.758], [5.921, 5.468, 18.969], [0.376, 4.119, 18.99], [2.305, 7.679, 24.042], [4.053, 6.389, 24.409], [1.959, 1.17, 14.782], [9.307, 2.43, 24.044], [7.555, 2.487, 20.632], [4.057, 5.014, 22.941], [7.558, 3.58, 24.472], [7.559, 6.388, 24.412], [4.058, 1.14, 24.418], [5.85, 6.403, 17.118], [2.306, 3.898, 22.653], [4.502, 4.874, 17.044], [9.377, 0.03, 18.961], [9.307, 3.894, 22.649], [5.807, 2.429, 24.045], [9.307, 7.678, 24.042], [2.089, 7.852, 18.536], [0.556, 6.388, 24.415], [4.058, -0.233, 22.946], [2.301, 6.425, 22.458], [4.555, 0.43, 13.612], [0.557, 1.139, 24.417], [0.569, -0.02, 20.808], [7.585, 3.964, 19.194], [9.268, 6.728, 20.387], [2.308, 1.177, 22.463], [0.564, 7.787, 20.531], [9.344, 1.473, 20.314], [2.306, 2.431, 24.046], [4.121, 7.791, 20.125], [0.534, 5.281, 20.757], [2.325, 1.212, 20.406], [5.808, 3.897, 22.653], [5.807, 6.422, 22.459], [5.696, 1.316, 20.241], [5.604, -0.211, 18.878], [0.719, 2.513, 20.254], [7.486, 0.009, 20.535], [7.558, -0.236, 22.944], [0.556, 5.016, 22.942], [7.137, 2.303, 15.022], [7.554, 5.298, 20.839], [7.556, 1.138, 24.413], [0.558, -0.234, 22.945], [3.766, 2.511, 20.022], [7.559, 5.013, 22.942], [9.31, 6.422, 22.46], [5.806, 7.679, 24.041], [2.308, 9.15, 22.654], [9.233, 2.838, 18.773], [3.536, -0.222, 16.686], [2.297, 5.005, 18.902], [1.84, 2.104, 17.525], [1.595, 7.721, 11.696], [7.669, 9.349, 18.932], [3.658, 5.449, 12.836], [6.45, 7.836, 18.576], [2.388, 8.151, 14.238], [6.087, 3.368, 15.861], [-0.145, 7.256, 15.837], [-0.488, 2.192, 15.528], [7.179, 4.297, 17.036], [1.965, 0.661, 16.559], [5.326, 5.62, 12.976], [5.859, 2.856, 18.862], [0.696, -0.491, 16.926], [0.335, 1.65, 12.688], [7.423, 7.004, 16.008], [5.638, 0.094, 15.44], [2.354, 6.736, 15.894], [4.852, 2.195, 16.307], [8.916, 6.782, 15.004], [8.788, 7.689, 13.589], [9.083, 4.965, 14.574], [5.578, 4.612, 14.654], [-0.068, 3.828, 15.354], [4.4, 7.751, 16.982]]}, "run_times": ["melt and quench of 2 cells with the learned potential PET-MAD, 64 runs (172 atoms): 2,298 to 9,386 s each on 4 vCPUs (AMD EPYC, Intel Xeon).", "r²SCAN relaxation, 128 runs (172 atoms): 112 to 1,208 s each on 16 vCPUs (AMD EPYC, Intel Xeon).", "HSE06 single point, 4 runs (172 atoms): 526 to 946 s each on 16 vCPUs (AMD EPYC, Intel Xeon)."]}